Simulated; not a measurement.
{"formula": "Sr4Ca3Sn3N2", "space_group": "Cmmm", "property": "relaxed structure and formation energy", "method": {"name": "r²SCAN", "program": "dft", "known_error": "On alloys and other crystals with few anions or none in our tests, it missed measured formation enthalpies by 0.05 eV per atom and volumes by 1.5% on average. Its competing phases and elements may have used any of our builds. Put on one zero, their energies agreed within 0.13 meV per atom in nine of ten, but about one magnetic run in fifty ended in another state."}, "notes": ["A learned potential took the relaxation's first steps, and DFT finished it. No distortion of lower symmetry was looked for, except any that an order of spins or orbitals brings, so the crystal may be unstable against one.", "The values with spin–orbit coupling rest on a further run, with no atom moved. All the others leave it out.", "The hull is built from a list of measured and predicted phases of these elements, in the same method. Most of those were relaxed by a learned potential and then loosely by DFT, which in a few left the potential's cell as it was.", "The states at the Fermi level are averaged over about 0.1 eV.", "A label such as Sr1 counts that element's sites, in the structure's order.", "The formation energy is relative to fcc Sr (ferromagnetic in r²SCAN, unlike the real metal; the moments lower that metal by about 8 meV per Sr atom), fcc Ca, grey Sn and N₂ molecules."], "structure": {"cell": {"a": 5.144, "b": 25.248, "c": 5.016}, "sites": [["Sr", "4i", 0, 0.1961, 0], ["Sr", "4i", 0, 0.4045, 0], ["Ca", "2a", 0, 0, 0], ["Ca", "4j", 0, 0.0887, 0.5], ["Sn", "2c", 0.5, 0, 0.5], ["Sn", "4j", 0, 0.2899, 0.5], ["N", "4i", 0, 0.0984, 0]], "relaxed_in": "r²SCAN", "before_relaxation": {"source": "a calculated one from the Open Quantum Materials Database", "space_group": "Cmmm", "cell": {"a": 5.162, "b": 25.153, "c": 5.031}, "sites": [["Sr", "4i", 0, 0.197, 0], ["Sr", "4i", 0, 0.4042, 0], ["Ca", "2a", 0, 0, 0], ["Ca", "4j", 0, 0.0899, 0.5], ["Sn", "2c", 0.5, 0, 0.5], ["Sn", "4j", 0, 0.2911, 0.5], ["N", "4i", 0, 0.0989, 0]]}}, "values": {"formation_energy_eV_per_atom": -0.85, "energy_above_hull_meV_per_atom": 22, "cohesive_energy_eV_per_atom": 3.58, "band_gap_eV": 0.0, "states_at_fermi_level_per_eV_per_atom": 0.11, "unenhanced_sommerfeld_coefficient_mJ_per_K2_per_mol_of_atoms": 0.25, "density_g_per_cm3": 4.36, "volume_Å3_per_atom": 27.15, "magnetic_order": "none", "formation_energy_with_spin_orbit_eV_per_atom": -0.851, "band_gap_with_spin_orbit_eV": 0.0, "states_at_fermi_level_with_spin_orbit_per_eV_per_atom": 0.11, "dimensions_of_bonding": 3, "is_polar": false, "nearest_neighbours_Å": {"Sr–N": 2.47, "Ca–N": 2.48, "Sn–Sn": 3.27, "Ca–Sn": 3.41}, "neighbours": {"Sr1": "1 N at 2.47 Å, 6 Sn (2 at 3.45 and 4 at 3.61 Å) and 2 Sr at 3.62 Å", "Sr2": "2 N at 2.57 Å (177° apart), 4 Sn (2 at 3.48 and 2 at 3.83 Å), 6 Ca (2 at 3.53 and 4 at 3.60 Å) and 2 Sr at 3.62 Å", "Ca1": "2 N at 2.48 Å (180° apart), 4 Ca at 3.36 Å, 4 Sr at 3.53 Å and 4 Sn at 3.59 Å", "Ca2": "2 N at 2.52 Å (169° apart), 2 Ca at 3.36 Å, 4 Sn (2 at 3.41 and 2 at 4.00 Å) and 6 Sr (4 at 3.60 and 2 at 3.69 Å)", "Sn1": "8 Ca (4 at 3.41 and 4 at 3.59 Å) and 4 Sr at 3.48 Å [cuboctahedron]", "Sn2": "2 Sn at 3.27 Å, 8 Sr (2 at 3.45, 4 at 3.61 and 2 at 3.83 Å) and 2 Ca at 4.00 Å", "N": "3 Sr (1 at 2.47 and 2 at 2.57 Å) and 3 Ca (1 at 2.48 and 2 at 2.52 Å) [NSr₃Ca₃ octahedron, angles 84 to 96°]"}, "lowest_mixture_of_other_formulas": [{"formula": "Sr7Sn3N2", "space_group": "Pmna", "share_of_atoms": 0.571, "formation_energy_eV_per_atom": -0.811, "structure_is_from": "OQMD"}, {"formula": "Ca7Sn3N2", "space_group": "Cmmm", "share_of_atoms": 0.429, "formation_energy_eV_per_atom": -0.953, "structure_is_from": "Alexandria"}], "energy_above_that_mixture_meV_per_atom": 22}, "notes_on_the_results": {"notes": ["Another structure of this formula, one from OQMD in space group Cmmm too but with its atoms arranged differently, lies 20 meV per atom below the crystal. That structure has a formation energy of −0.870 eV per atom and 26.9 Å³ per atom, and is listed with 12 atoms in its primitive cell. On its own mesh of k-points, that structure's gap is zero in r²SCAN.", "No moments survive from a start with parallel spins.", "It has no gap, as the valence and conduction bands overlap, by at least 0.66 eV.", "With spin–orbit coupling it has no gap, as the valence and conduction bands overlap by at least 0.61 eV. Without it there is none, as they overlap by at least 0.66 eV. The two overlaps come from different k-points, so a change in them needn't all be the coupling's."]}, "run_times": {"relaxation_and_ground_state": ["The learned potential PET-MAD, first guess at the structure, which DFT may not use (12 atoms): 9 s on 4 vCPUs (AMD EPYC).", "r²SCAN single point, 3 runs (12 atoms): from 14 s (100 k-points, light settings) to 31 s (30 k-points, spin-polarised) on 4 vCPUs (Intel Xeon), summing to 69 s.", "r²SCAN single point (12 atoms, 288 k-points): 9 s on 16 vCPUs (AMD EPYC).", "r²SCAN relaxation (12 atoms, 120 k-points, 5 steps): 17 s on 16 vCPUs (Intel Xeon).", "r²SCAN single point with band energies, 2 runs (12 atoms, 128 k-points): 11 s (bands at 125 k-points) and 29 s (bands at 399 k-points) on 16 vCPUs.", "r²SCAN single point with band energies, 2 runs (12 atoms, 128 k-points): 30 s (bands at 8 k-points) and 34 s (bands at 18 k-points) on 4 vCPUs (Intel Xeon).", "r²SCAN single point with density of states (12 atoms, 60 k-points, 480-point k-mesh for the density of states): 9 s on 16 vCPUs (AMD EPYC).", "r²SCAN+SOC single point with density of states (12 atoms, 60 k-points, 480-point k-mesh for the density of states): 48 s on 16 vCPUs (Intel Xeon).", "r²SCAN+SOC single point with band energies (12 atoms, 60 k-points, bands at 12 k-points): 9 s on 16 vCPUs (AMD EPYC).", "Together these used 45 vCPU-minutes."]}}